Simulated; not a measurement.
{"material": "amorphous Nb₀.₉Ta₀.₁O₂.₅ on GaN", "family": "amorphous insulators on GaN and silicon carbide", "design": {"channel": "GaN", "host": "Nb", "guest": "Ta", "share": 0.1, "nitrogen": 0}, "what": "one periodic stack of amorphous Nb₀.₉Ta₀.₁O₂.₅ and GaN(0001), with two interfaces", "formula": "Ga120Nb27Ta3H18N120O84", "method": "Quenched from the melt with the learned potential PET-MAD, and partly relaxed in r²SCAN with the channel's inner planes held. The barriers use this stack's line-up, HSE06 edges for the channel, and dielectric-dependent PBE0 edges for the vibrating glass. The channel is two mirrored halves, whose backs are capped with hydrogen and face each other across a gap.", "check_against_measurements": {"summary": "Barriers for holes were compared with 18 photoemission values from three groups, mostly of simple oxides on GaN. A change of insulator within one group's values was 0.63 eV off, against 1.03 eV for predicting no change, but among the metal oxides alone it was hardly better than predicting no change. Barriers for electrons failed the same check (1.6 eV off, no better than no change), and oxynitrides, the interface's own dipole and the other properties are unchecked.", "properties": {"barrier for holes": {"bar": "missed, with an error in a change of 0.63 eV, where 0.5 was allowed and predicting no change gives 1.03", "least_change_taken_as_resolved": "0.65 eV"}}, "failed": {"barrier for electrons": "an error in a change of 1.63 eV, against a bar of 0.50 and 1.60 for predicting no change"}}, "known_limit": "Against 12 measured cases on GaN and SiC, ten of this method's conduction edges were within about 0.8 eV, as often high as low. MgO's was about 3 eV too low, and that of an oxide of Al and Ti 1.5 eV too high. So a change in the barrier for electrons between insulators was no better than predicting none.", "caveats": ["By our own rule, a cell is partly crystallised if its cations' strongest Bragg peak is over half a perfect crystal's. Glassy ones have 0.15 to 0.4 of it, and some lie between.", "The hybrid's gaps of these glasses can miss those of real films by about 2 eV either way. Silica's is 9.9 eV against a measured 8.9 (Afanas'ev and Stesmans, 2000), and MgO's barriers on GaN are 2.3 eV for holes and 0.1 for electrons, against a measured 1.2 and 2.8 (Supardan and colleagues, 2019)."], "quench_ps": 13.8, "partly_crystallised": false, "strongest_bragg_peak_of_the_cations": 0.43, "barriers_ev": {"electrons": 1.089, "holes": 1.099}, "r2scan_gap_at_one_k_point_ev": 2.29, "largest_force_left_ev_angstrom": 0.094, "structure_from_learned_potential": {"lattice_angstrom": [[9.567, 5.524, 0.0], [-9.567, 5.524, 0.0], [0.0, 0.0, 54.282]], "sites_fractional": [["Ga", 0.0124, 0.5081, 0.52], ["Ga", 0.1636, 0.8364, 0.5164], ["Ga", 0.9994, 0.002, 0.5163], ["Ga", 0.1667, 0.333, 0.5173], ["Ga", 0.3387, 0.6705, 0.5159], ["Ga", 0.3305, 0.1669, 0.5181], ["Ga", 0.4994, 0.5, 0.5159], ["Ga", 0.6669, 0.8355, 0.5155], ["Ga", 0.4976, 0.0027, 0.5158], ["Ga", 0.6697, 0.3357, 0.5176], ["Ga", 0.8327, 0.6676, 0.5176], ["Ga", 0.8363, 0.1705, 0.5141], ["N", 0.1709, 0.6727, 0.5054], ["N", 0.3299, 0.0021, 0.5046], ["N", 0.1665, 0.1671, 0.5049], ["N", 0.3331, 0.4992, 0.505], ["N", 0.5023, 0.8388, 0.5044], ["N", 0.4996, 0.3312, 0.5056], ["N", 0.6669, 0.6671, 0.505], ["N", 0.8347, 0.0015, 0.5036], ["N", 0.6666, 0.1695, 0.5051], ["N", 0.8411, 0.5032, 0.5067], ["N", 0.9956, 0.8331, 0.5049], ["N", 0.0048, 0.3414, 0.5055], ["Ga", 0.1665, 0.6671, 0.4694], ["Ga", 0.3323, 0.0004, 0.469], ["Ga", 0.1669, 0.1666, 0.4692], ["Ga", 0.3331, 0.4994, 0.469], ["Ga", 0.5003, 0.8342, 0.4687], ["Ga", 0.4995, 0.3321, 0.4694], ["Ga", 0.6673, 0.6668, 0.469], ["Ga", 0.8339, 0.9998, 0.4684], ["Ga", 0.6662, 0.1672, 0.469], ["Ga", 0.8354, 0.5007, 0.47], ["Ga", 0.9991, 0.8332, 0.4691], ["Ga", 0.0018, 0.3359, 0.4693], ["N", 0.0, 0.5, 0.4573], ["N", 0.1667, 0.8333, 0.4573], ["N", 0.0, 0.0, 0.4573], ["N", 0.1667, 0.3333, 0.4573], ["N", 0.3333, 0.6667, 0.4573], ["N", 0.3333, 0.1667, 0.4573], ["N", 0.5, 0.5, 0.4573], ["N", 0.6667, 0.8333, 0.4573], ["N", 0.5, 0.0, 0.4573], ["N", 0.6667, 0.3333, 0.4573], ["N", 0.8333, 0.6667, 0.4573], ["N", 0.8333, 0.1667, 0.4573], ["Ga", 0.0, 0.5, 0.4212], ["Ga", 0.1667, 0.8333, 0.4212], ["Ga", 0.0, 0.0, 0.4212], ["Ga", 0.1667, 0.3333, 0.4212], ["Ga", 0.3333, 0.6667, 0.4212], ["Ga", 0.3333, 0.1667, 0.4212], ["Ga", 0.5, 0.5, 0.4212], ["Ga", 0.6667, 0.8333, 0.4212], ["Ga", 0.5, 0.0, 0.4212], ["Ga", 0.6667, 0.3333, 0.4212], ["Ga", 0.8333, 0.6667, 0.4212], ["Ga", 0.8333, 0.1667, 0.4212], ["N", 0.1667, 0.6667, 0.4094], ["N", 0.3333, 1.0, 0.4094], ["N", 0.1667, 0.1667, 0.4094], ["N", 0.3333, 0.5, 0.4094], ["N", 0.5, 0.8333, 0.4094], ["N", 0.5, 0.3333, 0.4094], ["N", 0.6667, 0.6667, 0.4094], ["N", 0.8333, 1.0, 0.4094], ["N", 0.6667, 0.1667, 0.4094], ["N", 0.8333, 0.5, 0.4094], ["N", 0.0, 0.8333, 0.4094], ["N", 1.0, 0.3333, 0.4094], ["Ga", 0.1667, 0.6667, 0.3733], ["Ga", 0.3333, 1.0, 0.3733], ["Ga", 0.1667, 0.1667, 0.3733], ["Ga", 0.3333, 0.5, 0.3733], ["Ga", 0.5, 0.8333, 0.3733], ["Ga", 0.5, 0.3333, 0.3733], ["Ga", 0.6667, 0.6667, 0.3733], ["Ga", 0.8333, 1.0, 0.3733], ["Ga", 0.6667, 0.1667, 0.3733], ["Ga", 0.8333, 0.5, 0.3733], ["Ga", 0.0, 0.8333, 0.3733], ["Ga", 1.0, 0.3333, 0.3733], ["N", 0.0, 0.5, 0.3616], ["N", 0.1667, 0.8333, 0.3616], ["N", 0.0, 0.0, 0.3616], ["N", 0.1667, 0.3333, 0.3616], ["N", 0.3333, 0.6667, 0.3616], ["N", 0.3333, 0.1667, 0.3616], ["N", 0.5, 0.5, 0.3616], ["N", 0.6667, 0.8333, 0.3616], ["N", 0.5, 0.0, 0.3616], ["N", 0.6667, 0.3333, 0.3616], ["N", 0.8333, 0.6667, 0.3616], ["N", 0.8333, 0.1667, 0.3616], ["Ga", 0.0, 0.5, 0.3255], ["Ga", 0.1667, 0.8333, 0.3255], ["Ga", 0.0, 0.0, 0.3255], ["Ga", 0.1667, 0.3333, 0.3255], ["Ga", 0.3333, 0.6667, 0.3255], ["Ga", 0.3333, 0.1667, 0.3255], ["Ga", 0.5, 0.5, 0.3255], ["Ga", 0.6667, 0.8333, 0.3255], ["Ga", 0.5, 0.0, 0.3255], ["Ga", 0.6667, 0.3333, 0.3255], ["Ga", 0.8333, 0.6667, 0.3255], ["Ga", 0.8333, 0.1667, 0.3255], ["N", 0.1667, 0.6667, 0.3137], ["N", 0.3333, 1.0, 0.3137], ["N", 0.1667, 0.1667, 0.3137], ["N", 0.3333, 0.5, 0.3137], ["N", 0.5, 0.8333, 0.3137], ["N", 0.5, 0.3333, 0.3137], ["N", 0.6667, 0.6667, 0.3137], ["N", 0.8333, 1.0, 0.3137], ["N", 0.6667, 0.1667, 0.3137], ["N", 0.8333, 0.5, 0.3137], ["N", 0.0, 0.8333, 0.3137], ["N", 1.0, 0.3333, 0.3137], ["H", 0.3333, 1.0, 0.2949], ["H", 0.1667, 0.1667, 0.2949], ["H", 0.3333, 0.5, 0.2949], ["H", 0.5, 0.8333, 0.2949], ["H", 0.6667, 0.6667, 0.2949], ["H", 0.6667, 0.1667, 0.2949], ["H", 0.8333, 0.5, 0.2949], ["H", 0.0, 0.8333, 0.2949], ["H", 1.0, 0.3333, 0.2949], ["Ga", 0.0013, 0.5058, 0.0009], ["Ga", 0.166, 0.8392, 0.0009], ["Ga", 0.9902, 0.9985, 0.9977], ["Ga", 0.1659, 0.337, 0.9996], ["Ga", 0.3315, 0.6738, 0.9993], ["Ga", 0.3308, 0.1673, 0.0017], ["Ga", 0.4971, 0.5002, 0.0009], ["Ga", 0.661, 0.8351, 0.0001], ["Ga", 0.4974, 0.0048, 0.9997], ["Ga", 0.6647, 0.3341, 0.0023], ["Ga", 0.8333, 0.6718, 0.9997], ["Ga", 0.831, 0.1679, 0.0029], ["N", 0.1666, 0.6724, 0.0124], ["N", 0.3327, 0.0026, 0.0128], ["N", 0.1598, 0.1663, 0.0105], ["N", 0.3312, 0.5054, 0.0111], ["N", 0.4968, 0.8374, 0.012], ["N", 0.497, 0.3345, 0.0133], ["N", 0.6643, 0.6688, 0.0112], ["N", 0.8288, 0.9979, 0.0124], ["N", 0.6636, 0.1671, 0.0127], ["N", 0.8328, 0.5042, 0.0115], ["N", 0.9985, 0.8386, 0.0117], ["N", 0.0006, 0.338, 0.0118], ["Ga", 0.1675, 0.6679, 0.048], ["Ga", 0.3337, 1.0, 0.0482], ["Ga", 0.1648, 0.1659, 0.0473], ["Ga", 0.3331, 0.5011, 0.0475], ["Ga", 0.4995, 0.8339, 0.0477], ["Ga", 0.4994, 0.3334, 0.0486], ["Ga", 0.6667, 0.6672, 0.0476], ["Ga", 0.8332, 0.9987, 0.048], ["Ga", 0.6655, 0.1658, 0.0484], ["Ga", 0.8338, 0.5012, 0.0478], ["Ga", 0.0, 0.8346, 0.0476], ["Ga", 0.0008, 0.3345, 0.048], ["N", 0.0, 0.5, 0.0596], ["N", 0.1667, 0.8333, 0.0596], ["N", 0.0, 0.0, 0.0596], ["N", 0.1667, 0.3333, 0.0596], ["N", 0.3333, 0.6667, 0.0596], ["N", 0.3333, 0.1667, 0.0596], ["N", 0.5, 0.5, 0.0596], ["N", 0.6667, 0.8333, 0.0596], ["N", 0.5, 0.0, 0.0596], ["N", 0.6667, 0.3333, 0.0596], ["N", 0.8333, 0.6667, 0.0596], ["N", 0.8333, 0.1667, 0.0596], ["Ga", 0.0, 0.5, 0.0957], ["Ga", 0.1667, 0.8333, 0.0957], ["Ga", 0.0, 0.0, 0.0957], ["Ga", 0.1667, 0.3333, 0.0957], ["Ga", 0.3333, 0.6667, 0.0957], ["Ga", 0.3333, 0.1667, 0.0957], ["Ga", 0.5, 0.5, 0.0957], ["Ga", 0.6667, 0.8333, 0.0957], ["Ga", 0.5, 0.0, 0.0957], ["Ga", 0.6667, 0.3333, 0.0957], ["Ga", 0.8333, 0.6667, 0.0957], ["Ga", 0.8333, 0.1667, 0.0957], ["N", 0.1667, 0.6667, 0.1075], ["N", 0.3333, 1.0, 0.1075], ["N", 0.1667, 0.1667, 0.1075], ["N", 0.3333, 0.5, 0.1075], ["N", 0.5, 0.8333, 0.1075], ["N", 0.5, 0.3333, 0.1075], ["N", 0.6667, 0.6667, 0.1075], ["N", 0.8333, 1.0, 0.1075], ["N", 0.6667, 0.1667, 0.1075], ["N", 0.8333, 0.5, 0.1075], ["N", 0.0, 0.8333, 0.1075], ["N", 1.0, 0.3333, 0.1075], ["Ga", 0.1667, 0.6667, 0.1435], ["Ga", 0.3333, 1.0, 0.1435], ["Ga", 0.1667, 0.1667, 0.1435], ["Ga", 0.3333, 0.5, 0.1435], ["Ga", 0.5, 0.8333, 0.1435], ["Ga", 0.5, 0.3333, 0.1435], ["Ga", 0.6667, 0.6667, 0.1435], ["Ga", 0.8333, 1.0, 0.1435], ["Ga", 0.6667, 0.1667, 0.1435], ["Ga", 0.8333, 0.5, 0.1435], ["Ga", 0.0, 0.8333, 0.1435], ["Ga", 1.0, 0.3333, 0.1435], ["N", 0.0, 0.5, 0.1553], ["N", 0.1667, 0.8333, 0.1553], ["N", 0.0, 0.0, 0.1553], ["N", 0.1667, 0.3333, 0.1553], ["N", 0.3333, 0.6667, 0.1553], ["N", 0.3333, 0.1667, 0.1553], ["N", 0.5, 0.5, 0.1553], ["N", 0.6667, 0.8333, 0.1553], ["N", 0.5, 0.0, 0.1553], ["N", 0.6667, 0.3333, 0.1553], ["N", 0.8333, 0.6667, 0.1553], ["N", 0.8333, 0.1667, 0.1553], ["Ga", 0.0, 0.5, 0.1914], ["Ga", 0.1667, 0.8333, 0.1914], ["Ga", 0.0, 0.0, 0.1914], ["Ga", 0.1667, 0.3333, 0.1914], ["Ga", 0.3333, 0.6667, 0.1914], ["Ga", 0.3333, 0.1667, 0.1914], ["Ga", 0.5, 0.5, 0.1914], ["Ga", 0.6667, 0.8333, 0.1914], ["Ga", 0.5, 0.0, 0.1914], ["Ga", 0.6667, 0.3333, 0.1914], ["Ga", 0.8333, 0.6667, 0.1914], ["Ga", 0.8333, 0.1667, 0.1914], ["N", 0.1667, 0.6667, 0.2032], ["N", 0.3333, 1.0, 0.2032], ["N", 0.1667, 0.1667, 0.2032], ["N", 0.3333, 0.5, 0.2032], ["N", 0.5, 0.8333, 0.2032], ["N", 0.5, 0.3333, 0.2032], ["N", 0.6667, 0.6667, 0.2032], ["N", 0.8333, 1.0, 0.2032], ["N", 0.6667, 0.1667, 0.2032], ["N", 0.8333, 0.5, 0.2032], ["N", 0.0, 0.8333, 0.2032], ["N", 1.0, 0.3333, 0.2032], ["H", 0.3333, 1.0, 0.222], ["H", 0.1667, 0.1667, 0.222], ["H", 0.3333, 0.5, 0.222], ["H", 0.5, 0.8333, 0.222], ["H", 0.6667, 0.6667, 0.222], ["H", 0.6667, 0.1667, 0.222], ["H", 0.8333, 0.5, 0.222], ["H", 0.0, 0.8333, 0.222], ["H", 1.0, 0.3333, 0.222], ["O", 0.0791, 0.5448, 0.5532], ["O", 0.8965, 0.827, 0.6424], ["O", 0.4608, 0.0176, 0.5487], ["O", 0.8667, 0.5617, 0.821], ["O", 0.6813, 0.1709, 0.6302], ["Nb", 0.9522, 0.521, 0.6152], ["O", 0.1763, 0.3644, 0.8318], ["O", 0.3649, 0.6702, 0.5488], ["O", 0.371, 0.4599, 0.9183], ["O", 0.173, 0.8591, 0.9668], ["O", 0.9311, 0.33, 0.614], ["O", 0.3628, 0.3205, 0.7896], ["O", 0.6826, 0.8578, 0.549], ["O", 0.4558, 0.3027, 0.6945], ["O", 0.2551, 0.3436, 0.6892], ["O", 0.6734, 0.0107, 0.9288], ["Ta", 0.9892, 0.2452, 0.843], ["Ta", 0.1561, 0.1823, 0.575], ["O", 0.7107, 0.9151, 0.6276], ["O", 0.9421, 0.984, 0.6888], ["O", 0.1367, 0.5801, 0.6056], ["O", 0.8478, 0.1607, 0.5473], ["O", 0.5434, 0.3715, 0.8843], ["Nb", 0.4497, 0.4884, 0.7794], ["O", 0.8023, 0.7062, 0.9166], ["Nb", 0.3302, 0.999, 0.5714], ["O", 0.2342, 0.1811, 0.7332], ["O", 0.9214, 0.3642, 0.8525], ["Nb", 0.4284, 0.613, 0.892], ["O", 0.3234, 0.4179, 0.8734], ["Nb", 0.356, 0.2926, 0.8928], ["O", 0.991, 0.8656, 0.8778], ["O", 0.1684, 0.3078, 0.5507], ["O", 0.9711, 0.2475, 0.9273], ["O", 0.9456, 0.1278, 0.6445], ["O", 0.9105, 0.9685, 0.9184], ["O", 0.9477, 0.5561, 0.6457], ["Nb", 0.4435, 0.4925, 0.6102], ["O", 0.6392, 0.6284, 0.5938], ["O", 0.852, 0.8639, 0.5897], ["O", 0.3792, 0.5807, 0.8022], ["O", 0.5981, 0.6467, 0.8867], ["O", 0.4465, 0.1045, 0.5982], ["Nb", 0.1561, 0.6683, 0.9442], ["O", 0.2466, 0.1244, 0.8777], ["O", 0.1389, 0.8527, 0.5502], ["O", 0.8575, 0.5019, 0.8907], ["O", 0.7158, 0.0508, 0.5902], ["O", 0.1371, 0.9707, 0.9259], ["Ta", 0.7209, 0.6093, 0.8227], ["O", 0.7599, 0.59, 0.8591], ["O", 0.8309, 0.6667, 0.5529], ["Nb", 0.5074, 0.8669, 0.9451], ["O", 0.1783, 0.3479, 0.9651], ["Nb", 0.3576, 0.5223, 0.8355], ["O", 0.5165, 0.5115, 0.8354], ["O", 0.0409, 0.5451, 0.9677], ["O", 0.6343, 0.5579, 0.7894], ["O", 0.325, 0.8655, 0.9295], ["O", 0.9793, 0.135, 0.5914], ["O", 0.2911, 0.8184, 0.5821], ["Nb", 0.2989, 0.0126, 0.9425], ["O", 0.3829, 0.6589, 0.8596], ["O", 0.4277, 0.4806, 0.7436], ["O", 0.268, 0.3051, 0.5978], ["O", 0.9825, 0.1216, 0.8689], ["O", 0.5137, 0.3722, 0.5948], ["O", 0.2024, 0.1048, 0.659], ["O", 0.3442, 0.1609, 0.9678], ["O", 0.1727, 0.5377, 0.9227], ["Nb", 0.6553, 0.4934, 0.5699], ["O", 0.4781, 0.0, 0.9651], ["Nb", 0.7198, 0.5447, 0.8939], ["O", 0.7493, 0.4183, 0.603], ["O", 0.3005, 0.1466, 0.5528], ["Nb", 0.9975, 0.0057, 0.6592], ["Nb", 0.1715, 0.3673, 0.9319], ["O", 0.4623, 0.7478, 0.9165], ["Nb", 0.9867, 0.8253, 0.5746], ["O", 0.5028, 0.2823, 0.6441], ["Nb", 0.9224, 0.5402, 0.854], ["Nb", 0.7361, 0.7714, 0.6218], ["Nb", 0.2366, 0.6312, 0.5744], ["Nb", 0.854, 0.0734, 0.9417], ["O", 0.7923, 0.7876, 0.8223], ["O", 0.5744, 0.624, 0.6361], ["O", 0.9484, 0.9814, 0.9634], ["Nb", 0.5244, 0.3426, 0.9503], ["O", 0.5286, 0.4985, 0.5495], ["O", 0.9649, 0.6924, 0.5968], ["O", 0.8491, 0.7026, 0.9662], ["O", 0.0923, 0.6681, 0.8566], ["O", 0.1495, 0.9969, 0.5879], ["O", 0.1765, 0.2207, 0.9142], ["Nb", 0.5844, 0.2559, 0.617], ["Nb", 0.8133, 0.0108, 0.5666], ["O", 0.3325, 0.7075, 0.9652], ["O", 0.4879, 0.4648, 0.9676], ["Nb", 0.3472, 0.2868, 0.6652], ["O", 0.0277, 0.7044, 0.9295], ["O", 0.6818, 0.3661, 0.5514], ["Nb", 0.0455, 0.027, 0.8899], ["O", 0.3471, 0.4062, 0.6413], ["O", 0.8341, 0.1528, 0.9698], ["O", 0.8884, 0.1486, 0.8185], ["O", 0.3639, 0.5788, 0.5943], ["O", 0.625, 0.8391, 0.9664], ["Nb", 0.3457, 0.3335, 0.7189], ["O", 0.6481, 0.3172, 0.9687], ["Nb", 0.8344, 0.1429, 0.6184], ["O", 0.4094, 0.1922, 0.924], ["O", 0.643, 0.4517, 0.9264], ["O", 0.9879, 0.0003, 0.551], ["Nb", 0.9366, 0.8126, 0.9389]]}, "structure_after_r2scan": {"lattice_angstrom": [[9.567, 5.524, 0.0], [-9.567, 5.524, 0.0], [0.0, 0.0, 54.282]], "sites_fractional": [["Ga", 0.0106, 0.5056, 0.5189], ["Ga", 0.162, 0.8333, 0.5165], ["Ga", 0.998, 0.9995, 0.5168], ["Ga", 0.167, 0.3305, 0.5176], ["Ga", 0.337, 0.668, 0.516], ["Ga", 0.3293, 0.1629, 0.5178], ["Ga", 0.497, 0.4985, 0.5143], ["Ga", 0.6682, 0.836, 0.517], ["Ga", 0.4959, 0.9989, 0.5161], ["Ga", 0.6689, 0.336, 0.5177], ["Ga", 0.8327, 0.6674, 0.5169], ["Ga", 0.8353, 0.1681, 0.5155], ["N", 0.1705, 0.6713, 0.505], ["N", 0.3293, 0.9991, 0.5046], ["N", 0.1657, 0.1645, 0.505], ["N", 0.3304, 0.4974, 0.5045], ["N", 0.5028, 0.8362, 0.5049], ["N", 0.4984, 0.3293, 0.5054], ["N", 0.6665, 0.6676, 0.505], ["N", 0.8343, 0.0011, 0.5041], ["N", 0.6656, 0.1679, 0.5059], ["N", 0.8397, 0.5023, 0.5064], ["N", 0.9959, 0.8324, 0.5047], ["N", 0.0035, 0.3373, 0.5057], ["Ga", 0.1668, 0.6673, 0.4693], ["Ga", 0.3323, 0.0, 0.469], ["Ga", 0.1666, 0.1664, 0.4693], ["Ga", 0.3321, 0.4992, 0.4688], ["Ga", 0.5007, 0.8339, 0.469], ["Ga", 0.4994, 0.3316, 0.4693], ["Ga", 0.6675, 0.6677, 0.469], ["Ga", 0.8337, 0.9999, 0.4688], ["Ga", 0.6663, 0.167, 0.4694], ["Ga", 0.835, 0.5006, 0.4698], ["Ga", 0.9994, 0.8335, 0.469], ["Ga", 0.0013, 0.3348, 0.4695], ["N", 0.0, 0.5, 0.4573], ["N", 0.1667, 0.8333, 0.4573], ["N", 0.0, 0.0, 0.4573], ["N", 0.1667, 0.3333, 0.4573], ["N", 0.3333, 0.6667, 0.4573], ["N", 0.3333, 0.1667, 0.4573], ["N", 0.5, 0.5, 0.4573], ["N", 0.6667, 0.8333, 0.4573], ["N", 0.5, 0.0, 0.4573], ["N", 0.6667, 0.3333, 0.4573], ["N", 0.8333, 0.6667, 0.4573], ["N", 0.8333, 0.1667, 0.4573], ["Ga", 0.0, 0.5, 0.4212], ["Ga", 0.1667, 0.8333, 0.4212], ["Ga", 0.0, 0.0, 0.4212], ["Ga", 0.1667, 0.3333, 0.4212], ["Ga", 0.3333, 0.6667, 0.4212], ["Ga", 0.3333, 0.1667, 0.4212], ["Ga", 0.5, 0.5, 0.4212], ["Ga", 0.6667, 0.8333, 0.4212], ["Ga", 0.5, 0.0, 0.4212], ["Ga", 0.6667, 0.3333, 0.4212], ["Ga", 0.8333, 0.6667, 0.4212], ["Ga", 0.8333, 0.1667, 0.4212], ["N", 0.1667, 0.6667, 0.4094], ["N", 0.3333, 1.0, 0.4094], ["N", 0.1667, 0.1667, 0.4094], ["N", 0.3333, 0.5, 0.4094], ["N", 0.5, 0.8333, 0.4094], ["N", 0.5, 0.3333, 0.4094], ["N", 0.6667, 0.6667, 0.4094], ["N", 0.8333, 1.0, 0.4094], ["N", 0.6667, 0.1667, 0.4094], ["N", 0.8333, 0.5, 0.4094], ["N", 0.0, 0.8333, 0.4094], ["N", 1.0, 0.3333, 0.4094], ["Ga", 0.1667, 0.6667, 0.3733], ["Ga", 0.3333, 1.0, 0.3733], ["Ga", 0.1667, 0.1667, 0.3733], ["Ga", 0.3333, 0.5, 0.3733], ["Ga", 0.5, 0.8333, 0.3733], ["Ga", 0.5, 0.3333, 0.3733], ["Ga", 0.6667, 0.6667, 0.3733], ["Ga", 0.8333, 1.0, 0.3733], ["Ga", 0.6667, 0.1667, 0.3733], ["Ga", 0.8333, 0.5, 0.3733], ["Ga", 0.0, 0.8333, 0.3733], ["Ga", 1.0, 0.3333, 0.3733], ["N", 0.0, 0.5, 0.3616], ["N", 0.1667, 0.8333, 0.3616], ["N", 0.0, 0.0, 0.3616], ["N", 0.1667, 0.3333, 0.3616], ["N", 0.3333, 0.6667, 0.3616], ["N", 0.3333, 0.1667, 0.3616], ["N", 0.5, 0.5, 0.3616], ["N", 0.6667, 0.8333, 0.3616], ["N", 0.5, 0.0, 0.3616], ["N", 0.6667, 0.3333, 0.3616], ["N", 0.8333, 0.6667, 0.3616], ["N", 0.8333, 0.1667, 0.3616], ["Ga", 0.0, 0.5, 0.3255], ["Ga", 0.1667, 0.8333, 0.3255], ["Ga", 0.0, 0.0, 0.3255], ["Ga", 0.1667, 0.3333, 0.3255], ["Ga", 0.3333, 0.6667, 0.3255], ["Ga", 0.3333, 0.1667, 0.3255], ["Ga", 0.5, 0.5, 0.3255], ["Ga", 0.6667, 0.8333, 0.3255], ["Ga", 0.5, 0.0, 0.3255], ["Ga", 0.6667, 0.3333, 0.3255], ["Ga", 0.8333, 0.6667, 0.3255], ["Ga", 0.8333, 0.1667, 0.3255], ["N", 0.1667, 0.6667, 0.3137], ["N", 0.3333, 1.0, 0.3137], ["N", 0.1667, 0.1667, 0.3137], ["N", 0.3333, 0.5, 0.3137], ["N", 0.5, 0.8333, 0.3137], ["N", 0.5, 0.3333, 0.3137], ["N", 0.6667, 0.6667, 0.3137], ["N", 0.8333, 1.0, 0.3137], ["N", 0.6667, 0.1667, 0.3137], ["N", 0.8333, 0.5, 0.3137], ["N", 0.0, 0.8333, 0.3137], ["N", 1.0, 0.3333, 0.3137], ["H", 0.3333, 1.0, 0.2949], ["H", 0.1667, 0.1667, 0.2949], ["H", 0.3333, 0.5, 0.2949], ["H", 0.5, 0.8333, 0.2949], ["H", 0.6667, 0.6667, 0.2949], ["H", 0.6667, 0.1667, 0.2949], ["H", 0.8333, 0.5, 0.2949], ["H", 0.0, 0.8333, 0.2949], ["H", 1.0, 0.3333, 0.2949], ["Ga", 0.0047, 0.5022, 0.9999], ["Ga", 0.1668, 0.8369, 0.001], ["Ga", 0.9928, 0.9947, 0.9979], ["Ga", 0.1677, 0.3319, 0.9993], ["Ga", 0.3335, 0.67, 0.9998], ["Ga", 0.3332, 0.1647, 0.0011], ["Ga", 0.4998, 0.4977, 0.0006], ["Ga", 0.664, 0.8326, 0.0006], ["Ga", 0.4992, 0.001, 0.9995], ["Ga", 0.6663, 0.3314, 0.0018], ["Ga", 0.8356, 0.6682, 0.9994], ["Ga", 0.8334, 0.1643, 0.0017], ["N", 0.1679, 0.67, 0.0121], ["N", 0.335, 0.0003, 0.0126], ["N", 0.1625, 0.1625, 0.0107], ["N", 0.3327, 0.5011, 0.011], ["N", 0.4989, 0.8348, 0.0121], ["N", 0.499, 0.3317, 0.0131], ["N", 0.6673, 0.6661, 0.0112], ["N", 0.8317, 0.9959, 0.0124], ["N", 0.6664, 0.1644, 0.0122], ["N", 0.8361, 0.5008, 0.0111], ["N", 0.9993, 0.8349, 0.0119], ["N", 0.0024, 0.3341, 0.0114], ["Ga", 0.1672, 0.6675, 0.0478], ["Ga", 0.334, 1.0, 0.0481], ["Ga", 0.1653, 0.1654, 0.0472], ["Ga", 0.3331, 0.5003, 0.0474], ["Ga", 0.4998, 0.8339, 0.0478], ["Ga", 0.4995, 0.333, 0.0484], ["Ga", 0.6671, 0.6668, 0.0475], ["Ga", 0.8336, 0.9989, 0.0479], ["Ga", 0.666, 0.1656, 0.048], ["Ga", 0.8343, 0.5008, 0.0475], ["Ga", 0.9999, 0.8342, 0.0476], ["Ga", 0.0008, 0.3339, 0.0477], ["N", 0.0, 0.5, 0.0596], ["N", 0.1667, 0.8333, 0.0596], ["N", 0.0, 0.0, 0.0596], ["N", 0.1667, 0.3333, 0.0596], ["N", 0.3333, 0.6667, 0.0596], ["N", 0.3333, 0.1667, 0.0596], ["N", 0.5, 0.5, 0.0596], ["N", 0.6667, 0.8333, 0.0596], ["N", 0.5, 0.0, 0.0596], ["N", 0.6667, 0.3333, 0.0596], ["N", 0.8333, 0.6667, 0.0596], ["N", 0.8333, 0.1667, 0.0596], ["Ga", 0.0, 0.5, 0.0957], ["Ga", 0.1667, 0.8333, 0.0957], ["Ga", 0.0, 0.0, 0.0957], ["Ga", 0.1667, 0.3333, 0.0957], ["Ga", 0.3333, 0.6667, 0.0957], ["Ga", 0.3333, 0.1667, 0.0957], ["Ga", 0.5, 0.5, 0.0957], ["Ga", 0.6667, 0.8333, 0.0957], ["Ga", 0.5, 0.0, 0.0957], ["Ga", 0.6667, 0.3333, 0.0957], ["Ga", 0.8333, 0.6667, 0.0957], ["Ga", 0.8333, 0.1667, 0.0957], ["N", 0.1667, 0.6667, 0.1075], ["N", 0.3333, 1.0, 0.1075], ["N", 0.1667, 0.1667, 0.1075], ["N", 0.3333, 0.5, 0.1075], ["N", 0.5, 0.8333, 0.1075], ["N", 0.5, 0.3333, 0.1075], ["N", 0.6667, 0.6667, 0.1075], ["N", 0.8333, 1.0, 0.1075], ["N", 0.6667, 0.1667, 0.1075], ["N", 0.8333, 0.5, 0.1075], ["N", 0.0, 0.8333, 0.1075], ["N", 1.0, 0.3333, 0.1075], ["Ga", 0.1667, 0.6667, 0.1435], ["Ga", 0.3333, 1.0, 0.1435], ["Ga", 0.1667, 0.1667, 0.1435], ["Ga", 0.3333, 0.5, 0.1435], ["Ga", 0.5, 0.8333, 0.1435], ["Ga", 0.5, 0.3333, 0.1435], ["Ga", 0.6667, 0.6667, 0.1435], ["Ga", 0.8333, 1.0, 0.1435], ["Ga", 0.6667, 0.1667, 0.1435], ["Ga", 0.8333, 0.5, 0.1435], ["Ga", 0.0, 0.8333, 0.1435], ["Ga", 1.0, 0.3333, 0.1435], ["N", 0.0, 0.5, 0.1553], ["N", 0.1667, 0.8333, 0.1553], ["N", 0.0, 0.0, 0.1553], ["N", 0.1667, 0.3333, 0.1553], ["N", 0.3333, 0.6667, 0.1553], ["N", 0.3333, 0.1667, 0.1553], ["N", 0.5, 0.5, 0.1553], ["N", 0.6667, 0.8333, 0.1553], ["N", 0.5, 0.0, 0.1553], ["N", 0.6667, 0.3333, 0.1553], ["N", 0.8333, 0.6667, 0.1553], ["N", 0.8333, 0.1667, 0.1553], ["Ga", 0.0, 0.5, 0.1914], ["Ga", 0.1667, 0.8333, 0.1914], ["Ga", 0.0, 0.0, 0.1914], ["Ga", 0.1667, 0.3333, 0.1914], ["Ga", 0.3333, 0.6667, 0.1914], ["Ga", 0.3333, 0.1667, 0.1914], ["Ga", 0.5, 0.5, 0.1914], ["Ga", 0.6667, 0.8333, 0.1914], ["Ga", 0.5, 0.0, 0.1914], ["Ga", 0.6667, 0.3333, 0.1914], ["Ga", 0.8333, 0.6667, 0.1914], ["Ga", 0.8333, 0.1667, 0.1914], ["N", 0.1667, 0.6667, 0.2032], ["N", 0.3333, 1.0, 0.2032], ["N", 0.1667, 0.1667, 0.2032], ["N", 0.3333, 0.5, 0.2032], ["N", 0.5, 0.8333, 0.2032], ["N", 0.5, 0.3333, 0.2032], ["N", 0.6667, 0.6667, 0.2032], ["N", 0.8333, 1.0, 0.2032], ["N", 0.6667, 0.1667, 0.2032], ["N", 0.8333, 0.5, 0.2032], ["N", 0.0, 0.8333, 0.2032], ["N", 1.0, 0.3333, 0.2032], ["H", 0.3333, 1.0, 0.222], ["H", 0.1667, 0.1667, 0.222], ["H", 0.3333, 0.5, 0.222], ["H", 0.5, 0.8333, 0.222], ["H", 0.6667, 0.6667, 0.222], ["H", 0.6667, 0.1667, 0.222], ["H", 0.8333, 0.5, 0.222], ["H", 0.0, 0.8333, 0.222], ["H", 1.0, 0.3333, 0.222], ["O", 0.0712, 0.538, 0.5518], ["O", 0.8773, 0.8167, 0.6429], ["O", 0.4499, 0.9912, 0.5491], ["O", 0.834, 0.4941, 0.8185], ["O", 0.6166, 0.137, 0.6363], ["Nb", 0.9411, 0.4956, 0.6173], ["O", 0.1751, 0.3445, 0.8355], ["O", 0.3556, 0.6615, 0.549], ["O", 0.3851, 0.4235, 0.9207], ["O", 0.1716, 0.8629, 0.9672], ["O", 0.8911, 0.2925, 0.6241], ["O", 0.3243, 0.2975, 0.7901], ["O", 0.6948, 0.8687, 0.5502], ["O", 0.4387, 0.3336, 0.6907], ["O", 0.2098, 0.3275, 0.6913], ["O", 0.679, 0.9928, 0.9276], ["Ta", 0.986, 0.2037, 0.8419], ["Ta", 0.1623, 0.1714, 0.5741], ["O", 0.6648, 0.8765, 0.6278], ["O", 0.9345, 0.9418, 0.6927], ["O", 0.1024, 0.5166, 0.6016], ["O", 0.848, 0.1615, 0.5489], ["O", 0.5537, 0.3426, 0.8826], ["Nb", 0.4251, 0.4664, 0.7809], ["O", 0.8309, 0.6808, 0.9154], ["Nb", 0.3193, 0.9766, 0.5715], ["O", 0.2547, 0.1707, 0.7306], ["O", 0.8852, 0.2968, 0.849], ["Nb", 0.4376, 0.5835, 0.8948], ["O", 0.3325, 0.3955, 0.876], ["Nb", 0.3703, 0.2635, 0.8929], ["O", 0.0035, 0.8379, 0.8783], ["O", 0.1773, 0.304, 0.5508], ["O", 0.9786, 0.2207, 0.9268], ["O", 0.8703, 0.0804, 0.6536], ["O", 0.917, 0.942, 0.9189], ["O", 0.9861, 0.5718, 0.6456], ["Nb", 0.4263, 0.4723, 0.6106], ["O", 0.6234, 0.6265, 0.5923], ["O", 0.8505, 0.8548, 0.5914], ["O", 0.3728, 0.5652, 0.8058], ["O", 0.6075, 0.6185, 0.8891], ["O", 0.4351, 0.0963, 0.5967], ["Nb", 0.174, 0.6409, 0.9426], ["O", 0.2551, 0.0994, 0.877], ["O", 0.1329, 0.8385, 0.5503], ["O", 0.862, 0.4626, 0.8885], ["O", 0.7238, 0.0555, 0.5943], ["O", 0.1487, 0.9498, 0.9246], ["Ta", 0.7057, 0.5641, 0.8213], ["O", 0.7632, 0.5583, 0.8578], ["O", 0.824, 0.6702, 0.552], ["Nb", 0.517, 0.8569, 0.9447], ["O", 0.183, 0.3242, 0.965], ["Nb", 0.3556, 0.5019, 0.8384], ["O", 0.5108, 0.4837, 0.8368], ["O", 0.0565, 0.5257, 0.9669], ["O", 0.6076, 0.5126, 0.7893], ["O", 0.3329, 0.8467, 0.9301], ["O", 0.9949, 0.1308, 0.5897], ["O", 0.2731, 0.7955, 0.5843], ["Nb", 0.307, 0.9976, 0.9436], ["O", 0.3917, 0.6374, 0.8638], ["O", 0.3974, 0.4655, 0.7456], ["O", 0.2744, 0.285, 0.599], ["O", 0.9819, 0.0856, 0.8685], ["O", 0.5215, 0.3728, 0.5931], ["O", 0.1666, 0.1121, 0.6578], ["O", 0.3505, 0.1577, 0.9672], ["O", 0.1896, 0.5095, 0.9212], ["Nb", 0.6436, 0.5025, 0.5677], ["O", 0.48, 0.9904, 0.9649], ["Nb", 0.7346, 0.5187, 0.8926], ["O", 0.733, 0.3967, 0.6134], ["O", 0.2993, 0.1311, 0.5521], ["Nb", 0.9672, 0.9853, 0.6625], ["Nb", 0.1793, 0.3353, 0.9316], ["O", 0.4686, 0.7184, 0.92], ["Nb", 0.9778, 0.8102, 0.5756], ["O", 0.4514, 0.2827, 0.6411], ["Nb", 0.9039, 0.4798, 0.8504], ["Nb", 0.718, 0.7519, 0.6218], ["Nb", 0.2227, 0.6125, 0.574], ["Nb", 0.8592, 0.0509, 0.9419], ["O", 0.7921, 0.743, 0.8195], ["O", 0.5719, 0.5885, 0.636], ["O", 0.9555, 0.97, 0.9637], ["Nb", 0.5254, 0.3389, 0.9495], ["O", 0.5121, 0.4989, 0.5482], ["O", 0.9501, 0.6651, 0.5957], ["O", 0.8589, 0.6881, 0.9658], ["O", 0.0794, 0.5947, 0.8494], ["O", 0.1445, 0.9801, 0.5878], ["O", 0.1812, 0.1912, 0.9135], ["Nb", 0.551, 0.2469, 0.6187], ["Nb", 0.823, 0.0194, 0.5694], ["O", 0.3387, 0.6961, 0.9657], ["O", 0.4996, 0.4667, 0.9675], ["Nb", 0.3052, 0.2976, 0.6645], ["O", 0.0482, 0.685, 0.9301], ["O", 0.6783, 0.3741, 0.5512], ["Nb", 0.0543, 0.0005, 0.8896], ["O", 0.311, 0.4226, 0.6413], ["O", 0.8377, 0.1389, 0.9689], ["O", 0.9169, 0.1087, 0.8154], ["O", 0.3532, 0.561, 0.594], ["O", 0.6345, 0.8343, 0.9668], ["Nb", 0.3285, 0.3334, 0.7184], ["O", 0.6486, 0.3142, 0.9682], ["Nb", 0.7661, 0.109, 0.6279], ["O", 0.4168, 0.1738, 0.924], ["O", 0.6457, 0.435, 0.9249], ["O", 0.9885, 0.9945, 0.5512], ["Nb", 0.9538, 0.7945, 0.9386]]}, "definitions": "The barrier for holes is the channel's valence edge less the insulator's, and that for electrons is the insulator's conduction edge less the channel's. By our own rule, the glass's valence edge passes over one filled level for every 20 anions, which in oxides usually puts it 0.2 to 0.7 eV under the highest, and with nitrogen can put it further. Its conduction edge passes over up to as many empty levels that are spread over fewer than ten atoms.", "run_times": ["r²SCAN and HSE06 on the channel's crystal (4 atoms): 11 s on 16 vCPUs (Intel Xeon).", "melt, quench and vibrations of the glass with PET-MAD, 6 runs (98 atoms): 1,240 to 1,916 s each on 4 vCPUs (AMD EPYC, Intel Xeon).", "r²SCAN relaxation of the glass in the DFT code, 6 runs (98 atoms): 309 to 720 s each on 16 vCPUs (AMD EPYC, Intel Xeon).", "levels of the glass in the DFT code, once with HSE06 and twice with dielectric-dependent PBE0, 6 runs (98 atoms): 319 to 548 s each on 16 vCPUs (AMD EPYC, Intel Xeon).", "melt and quench of the insulator on the channel with PET-MAD, 10 runs (282 atoms): 625 to 2,022 s each on 16 vCPUs (AMD EPYC, Intel Xeon).", "r²SCAN relaxation of the stack in the DFT code, 10 runs (372 atoms): 559 to 1,070 s each on 16 vCPUs (AMD EPYC, Intel Xeon)."]}